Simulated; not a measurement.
{"formula": "LaVO4", "space_group": "P2_1/c", "property": "relaxed structure and ground state", "method": {"name": "PBEsol", "program": "VASP 6.6.1", "in_general": "The crystal is relaxed with density functional theory in VASP, a plane-wave PAW code, using PBEsol, a GGA functional, with spin. DFT starts from a learned potential's guess (PET-MAD or PET-OMat) where that lies near the starting structure, and from the starting structure too where the guess goes far. A few collinear magnetic orders are tried wherever a moment survives, and the relaxation keeps the starting symmetry unless such an order lowers it. All this is at 0 K, for perfectly ordered crystals, without zero-point energy, spin–orbit coupling, a Hubbard U or long-range dispersion forces. VASP gives the energies, forces and stresses, and our own optimiser moves the atoms and the cell, with the stress corrected for the finite cutoff."}, "values": {"volume_Å3_per_atom": 13.61, "density_g_per_cm3": 5.16, "formation_energy_eV_per_atom": -3.077, "band_gap_eV": 3.53, "least_direct_gap_eV": 3.63, "magnetic_order": "none"}, "structure": {"cell": {"a": 6.66, "b": 7.243, "c": 8.321, "beta": 125.53}, "sites": [["La", "4e", 0.1752, 0.1564, 0.2782], ["V", "4e", 0.3138, 0.6653, 0.199], ["O", "4e", 0.1092, 0.6552, 0.6135], ["O", "4e", 0.1804, 0.0024, 0.7551], ["O", "4e", 0.3439, 0.6055, 0.0171], ["O", "4e", 0.3885, 0.2214, 0.1178]], "relaxed_in": "PBEsol", "starting_structure": "a measured one from the Crystallography Open Database", "before_relaxation": {"space_group": "P2_1/c", "cell": {"a": 6.725, "b": 7.283, "c": 8.399, "beta": 125.8}, "sites": [["La", "4e", 0.1726, 0.1572, 0.2762], ["V", "4e", 0.3143, 0.6648, 0.1992], ["O", "4e", 0.1102, 0.6564, 0.6143], ["O", "4e", 0.1829, 0.0021, 0.7554], ["O", "4e", 0.3413, 0.605, 0.0171], ["O", "4e", 0.3902, 0.2205, 0.1179]]}}, "measured": ["Measured at an unlisted temperature: a = 6.725 Å, b = 7.283 Å, c = 8.399 Å and β = 125.80° (Journal of Applied Crystallography, 2010; COD 2300278). The relaxed volume is 2.1% smaller. In the measured cell, the relaxed fractional coordinates put every atom within 0.02 Å of its measured place."], "notes_on_the_results": {"notes": ["Relaxed LaVO₄: space group P2_1/c, 24 atoms in the primitive cell, 13.61 Å³ per atom, 5.16 g/cm³", "Neighbours: La has 9 O at 2.47 to 2.87 Å [1 more O at 3.33 Å]. V has 4 O (1 at 1.69, 2 at 1.71 and 1 at 1.72 Å) [VO₄ tetrahedron, angles 100 to 116°]. O1 has 1 V at 1.71 Å and 3 La (1 at 2.54, 1 at 2.65 and 1 at 2.87 Å). O2 has 1 V at 1.72 Å and 2 La at 2.48 and 2.50 Å. O3 has 1 V at 1.69 Å and 2 La at 2.49 and 2.64 Å. O4 has 1 V at 1.71 Å and 2 La at 2.47 and 2.50 Å. The shortest La–V distance is 3.30 Å.", "Formation energy: −3.077 eV per atom, from double hcp La (space group P6_3/mmc), bcc V (space group Im-3m) and O₂ molecules.", "Magnetism: no moments survive from a start with parallel spins.", "Band gap (PBEsol): 3.53 eV, indirect, from the zone-boundary point k = (0.5, 0, 0) to a point near k = (0.39, 0.38, 0.07). The least direct gap is 3.63 eV, at a point near k = (0.31, 0.16, 0.2). Here k is in the reciprocal axes of the conventional cell."]}, "run_times": {"this_calculation": ["The learned potential PET-OMat, first guess at the structure, which DFT may not use (24 atoms): 13 s on 4 vCPUs (AMD EPYC).", "VASP, PBEsol single point, 2 runs (24 atoms): 76 s (16 k-points, spin-polarised, light settings) and 2.3 min (60 k-points) on 32 vCPUs (Intel Xeon).", "The learned potential PET-OMat, finite-difference Hessian to precondition DFT's relaxation (24 atoms): 11 s on 4 vCPUs (Intel Xeon).", "VASP, PBEsol relaxation (24 atoms, 16 k-points, 4 steps): 3.5 min on 32 vCPUs (Intel Xeon).", "VASP, PBEsol single point with band energies (24 atoms, 36 k-points, bands at 137 k-points): 14 min on 32 vCPUs (Intel Xeon).", "Together these used 11 vCPU-hours."]}}